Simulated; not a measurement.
{"formula": "HfS2", "space_group": "R-3m", "property": "point defect", "of": {"defect": "F on S's site", "site": ["S", "6c", 0, 0, 0.2106]}, "method": {"name": "r²SCAN+rVV10 supercell at one k-point, searched from several starting structures in PBEsol, corrected for its size, and set against HSE06's band edges", "program": "VASP 6.6.1, with our DFT code for the band edges and the permittivity, and pydefect 0.10.1 for the correction", "known_error": "Twenty donors' levels were 0.15 eV from measured ones on average, but the seven deeper than 0.1 eV were 0.4 off and the worst 1.4; formation energies were 0.5 eV off for Schottky and Frenkel pairs, nearly all in halides, and a like calculation of neutral oxygen vacancies was 0.8 eV off."}, "notes": ["Only the nearest neighbours are listed, so longer bonds may be left out.", "The remaining notes are on the crystal's structure and ground state.", "The gap in r²SCAN+rVV10 is typically 20 to 30% too narrow, by our tests."], "caution": "Some of these results are doubtful; see the notes after them.", "structure": {"cell": {"a": 3.632, "c": 35.655}, "sites": [["Hf", "6c", 0, 0, 0.0824], ["S", "6c", 0, 0, 0.2106], ["S", "6c", 0, 0, 0.3755]], "relaxed_in": "r²SCAN+rVV10", "starting_structure": "a calculated one from the Alexandria database"}, "values": {"host_band_gap_eV": 1.82, "stable_charges": [1, 0], "transition_levels": [{"charges": "+1/0", "above_valence_band_eV": 1.8, "below_conduction_band_eV": 0.02, "kind": "shallow donor"}], "formation_energy_with_fermi_level_at_valence_band_top_eV": {"+1": -0.71, "0": 1.09}, "formation_energy_with_fermi_level_in_mid_gap_eV": 0.2, "growth_for_these_energies": {"favours_the_defect": "most", "chemical_potentials_from_elements_at_0_K_eV": {"F": -4.72, "S": -1.84}, "in_equilibrium_with": ["solid HfF₄ (structure by analogy)", "solid Hf₅S₈ (structure by analogy)"]}}, "ground_state": {"method": "r²SCAN+rVV10", "program": "our DFT code", "energy_above_hull_meV_per_atom": 0, "magnetic_order": "none"}, "notes_on_the_results": {"notes": ["Charges from +1 to −1 were calculated, in a supercell of 48 atoms whose images lie 9.6 Å apart. There, at one mean-value k-point, away from Γ, VASP relaxed nine defect structures with PBEsol, and then, with r²SCAN+rVV10, the best at each charge that the defect held. A relaxation stops, often at its first step in the second functional, once it is predicted to gain under 4 meV more in the first or 8 meV in the second, and that gain is counted. One that runs out of steps may have up to 50 meV left. The size correction (after Kumagai and Oba) uses a static permittivity of 5 to 36 by axis. Of two sites it is on the one that is lowest at a charge of +1, by 0.04 eV in PBEsol. Its other charges were started only there, and on another site its levels may differ.", "Aligned by the mean electrostatic potential, HSE06's valence-band top lies 0.31 eV below r²SCAN+rVV10's, and its conduction-band bottom 0.19 eV above r²SCAN+rVV10's, whose gap is 1.32 eV with the supercell's settings. These values leave out spin–orbit coupling, which hardly changes the ground state's gap. Unless it is said below, a deep level stays put while those edges move, so its depth changes by that edge's shift.", "The level (+1/0) is shallow: no deeper state of its electron was found by a search that began in PBEsol, and a hydrogen-like model with a calculated band mass of 0.56 free-electron masses binds it by roughly 0.021 eV.", "At a charge of +1, it has 3 Hf at 2.32 Å, where S had 3 Hf at 2.54 Å, and lies 0.6 Å off the site.", "At a charge of −1 the extra electrons spread widely from each of the search's usual starting structures that settled in PBEsol, whose conduction band lies too low. So four distorted starting structures were relaxed again at a k-point where that band lies 0.15 eV higher. None gave a settled structure with those electrons localised in the gap. A DX centre isn't ruled out.", "F₂ is taken as no richer than at 1000 K and 1 bar, and all else is at 0 K. With the Fermi level less than 0.71 eV above the valence-band top its energy is below zero, so it would form until it had pushed the Fermi level back."]}, "run_times": {"this_property": ["Our DFT code, r²SCAN single point, 2 runs (6 atoms): 6 s (100 k-points) and 9 s (338 k-points) on 4 vCPUs (AMD EPYC).", "Our DFT code, r²SCAN single point with band energies, 4 runs (6 atoms): from 6 s (100 k-points, bands at 39 k-points) to 9 s (100 k-points, bands at 61 k-points) on 4 vCPUs (AMD EPYC), summing to 29 s.", "Our DFT code, HSE06 single point with band energies, 2 runs (6 atoms, 128 k-points): 23 s (bands at 1 k-point) and 40 s (bands at 2 k-points) on 16 vCPUs (AMD EPYC).", "Our DFT code, r²SCAN DFPT Γ-point phonons, permittivity and Born charges with their ground state (6 atoms, 128 k-points, further k-points of its own for the field's response): 25 s on 16 vCPUs (AMD EPYC).", "pydefect, finite-size charge corrections, 8 runs: 2 to 3 s each on 4 vCPUs (AMD EPYC), summing to 22 s.", "Its runs, timed or not, include those on the perfect crystal, and any on an element, but not those behind its hull of competing phases."]}}